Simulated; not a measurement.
{"material": "amorphous SiO₂/largely crystalline HfO₂ with an oxide layer of Sc, at 3.6×10¹⁴ cations/cm²", "family": "thinner and thicker dipole layers between amorphous silica and largely crystalline hafnia", "design": {"dopant": "Sc", "codopant": null, "share": 50, "cations": 4}, "added_cations_1e14_per_cm2": {"Sc": 3.63}, "method": "Learned potentials made this structure. NEP89 quenched the two films, and PET-MAD relaxed them, and then, with every mass set to 25 u, melted the middle of the stack at 5000 K, held it at 3200 K for 4.5 ps, cooled it to 1400 K in 9 ps and then to 100 K, and relaxed it. r²SCAN at 500 eV (PAW, Γ point, dipole correction) then relaxed it for up to 12 steps, towards 0.12 eV/Å. Atoms tagged 0 stayed where the potentials put them, and those tagged 2 moved as one body. The undoped stacks' and crystalline oxides' values were calculated beforehand in the DFT code, with the same PAW files. A threshold shift is the vacuum step of a blank, which is the same stack with a layer of HfO₂, less this stack's. The blank's layer has as many cations as this one. What HSE06 adds to the blank is taken from a blank with eight. No cell was tested for whether bonds still join the silica to the hafnia.", "check_against_measurements": "At this dose the method failed its check. With La, Al and Y, mean shifts from the blank were 0.165 V off, where predicting no shift gives 0.166, though the three came out in the measured order. From the stack with no layer, which wasn't the check's zero, they were 0.05 V off. The measured values were interpolated or scaled from other doses, and the other elements and quantities are unchecked at this one. Measured with Sc alone, in other stacks: −0.05 V for a whole film of its oxide, with fixed charge taken out (Adachi et al., ECS Transactions 11(4), 157, 2007).", "limits": "There is no silicon channel, gate metal or fixed charge, and the layer was put at the interface by hand. The potentials have no explicit long-range electrostatics. PET-MAD's energies favour large dipoles more than r²SCAN's do, so it probably exaggerates differences between layers. The slab's free faces can set its gap. The melt's height is fixed by an assumed volume for each oxide, which the added thickness mostly repeats.", "note": "This is one small glass. Its step scatters from glass to glass by 0.6 to 1.2 V, depending on the layer, so only the mean of many is a prediction. A state's shares are as the DFT code divides it among the atoms, and another division would give other shares.", "zero_of_the_shifts": "The blank only adds HfO₂ to HfO₂, which should shift nothing, yet its vacuum step lies 0.21 ± 0.05 V from that of the stack with no layer, for an unknown cause. So the zero of these shifts is unsure by about that much, and those from the blank were mostly more negative than the measured ones. This layer's mean shift is negative from the blank and positive from the stack with no layer, so the calculation doesn't show which way it moves a threshold.", "threshold_shift_of_all_cells_V": {"mean": -0.007, "standard_error": 0.067, "cells": 128, "mean_from_the_stack_with_no_layer": 0.206}, "r2SCAN": {"vacuum_step_hafnia_less_silica_eV": -2.321, "slab_gap_eV": 3.857, "highest_filled_state_shares": {"Si": 0.07, "O": 0.93, "Hf": 0.0, "Sc": 0.0}, "lowest_empty_state_shares": {"Si": 0.0, "O": 0.4, "Hf": 0.59, "Sc": 0.01}, "threshold_shift_V": 0.106, "largest_force_left_eV_per_angstrom": 0.08, "dopants": {"Sc": {"effective_coordination_number": 4.74, "oxygen_bond_angstrom": 2.066, "share_of_its_oxygens_on_Si": 0.65, "share_of_its_oxygens_on_Hf": 0.65}}, "Si_O_Si_bridges": 40, "oxygens_on_one_Si": 15, "O_O_bonds": 0}, "structure_from_the_learned_potentials": {"cell_angstrom": [10.5, 10.5, 28.0], "elements": "Si O Si Si Si O O Si O O Si O O O O O Si O Si O O O O Si O Si Si O O O O Si O O O Si Si Si O O O Si Si Si Si O Si O O O O O O Si O O Si O O O O O O O O O Si O O Si O O Hf Hf O O O O Hf O Hf O O O O O O O Hf O O O O Hf Hf O O O Hf Hf O O Hf Hf O O O Hf O O O O O O O Hf Hf O Hf O O O O O O O O Hf O Hf O Hf Hf O O Hf O Hf O Hf O Hf Hf O Sc O O O O Sc Sc O Sc O", "tags": "0001010000011000011101010110001101000011101101101010110000110100111010112122212111221112112122221221222122112211222122111122111212112112212211111111111111", "positions_angstrom": [[4.517, 4.554, 6.408], [3.075, 4.313, 7.102], [4.161, 9.939, 6.426], [6.006, 9.114, 12.061], [8.043, 7.101, 6.491], [3.883, 0.593, 10.536], [4.951, 3.144, 5.752], [3.866, 0.668, 8.906], [1.1, 3.578, 8.768], [8.564, 9.489, 8.857], [5.426, 1.963, 6.769], [8.237, 0.908, 10.642], [7.42, 3.39, 15.188], [9.339, 2.092, 8.497], [1.422, 2.11, 6.661], [8.844, 5.83, 5.895], [1.598, 0.598, 7.242], [3.625, 9.423, 15.099], [2.411, 0.251, 11.217], [6.512, 9.401, 10.523], [9.036, 8.365, 6.553], [4.264, 3.903, 14.553], [6.899, 2.22, 7.334], [6.582, 6.24, 11.376], [2.257, 0.732, 8.72], [1.798, 7.861, 9.96], [8.072, 9.853, 10.322], [7.51, 6.721, 7.989], [4.508, 1.939, 8.123], [8.569, 0.456, 6.6], [0.266, 6.893, 12.026], [9.224, 7.407, 12.045], [5.689, 4.797, 7.515], [2.272, 5.269, 13.069], [2.621, 10.382, 6.206], [6.006, 6.187, 8.288], [9.541, 4.578, 6.61], [8.461, 1.982, 7.115], [2.549, 6.831, 10.954], [1.049, 7.506, 8.692], [9.028, 8.982, 11.429], [9.264, 9.726, 7.39], [2.675, 4.232, 14.268], [1.858, 6.669, 12.431], [1.624, 3.633, 7.216], [1.316, 1.387, 11.364], [8.558, 4.545, 14.948], [5.227, 0.574, 5.954], [5.918, 6.265, 9.889], [0.638, 4.596, 6.351], [8.447, 5.464, 16.368], [5.017, 7.252, 7.567], [8.947, 7.882, 13.598], [3.282, 9.174, 13.571], [9.304, 4.631, 8.244], [4.519, 5.859, 5.417], [5.155, 7.275, 5.94], [0.322, 10.137, 7.434], [6.341, 7.554, 12.329], [4.457, 9.144, 12.464], [6.736, 7.377, 5.556], [2.328, 7.865, 13.415], [4.384, 8.617, 5.519], [4.37, 9.854, 8.065], [8.254, 6.359, 11.291], [9.576, 3.234, 10.713], [8.652, 2.161, 11.606], [8.979, 3.137, 6.094], [1.912, 9.311, 10.62], [10.008, 3.449, 9.129], [9.43, 10.386, 17.465], [7.412, 2.847, 12.32], [3.785, 2.913, 21.062], [1.94, 6.688, 18.378], [9.029, 1.502, 20.577], [3.788, 1.541, 22.537], [2.038, 4.031, 20.76], [3.708, 0.192, 18.683], [0.287, 2.916, 21.058], [5.485, 2.55, 16.96], [5.478, 1.214, 18.471], [10.079, 4.159, 14.769], [5.534, 1.502, 20.576], [3.783, 6.801, 22.508], [7.719, 5.538, 13.975], [1.896, 7.932, 16.8], [7.29, 0.277, 18.718], [2.041, 9.288, 20.748], [5.624, 6.547, 18.283], [5.499, 10.1, 17.103], [7.286, 4.362, 22.581], [0.232, 7.845, 18.937], [3.782, 4.359, 22.583], [0.289, 8.171, 21.029], [5.534, 5.509, 22.146], [9.034, 4.028, 20.766], [0.097, 10.131, 14.676], [3.792, 9.597, 22.567], [9.039, 0.246, 22.154], [0.25, 9.258, 16.473], [5.534, 4.029, 20.77], [0.288, 4.361, 22.575], [7.289, 8.168, 21.033], [3.855, 3.922, 16.918], [0.285, 6.801, 22.5], [5.531, 6.756, 20.554], [3.806, 2.736, 18.888], [9.097, 6.545, 18.364], [5.543, 9.286, 20.751], [2.038, 6.761, 20.55], [1.729, 10.441, 17.209], [5.564, 5.104, 16.848], [7.283, 1.543, 22.538], [0.29, 9.599, 22.567], [0.288, 1.542, 22.528], [8.973, 1.54, 18.505], [3.79, 8.168, 21.03], [7.283, 6.801, 22.509], [7.147, 3.854, 17.246], [3.88, 7.931, 18.654], [0.35, 5.424, 17.969], [7.214, 2.701, 18.942], [9.03, 6.757, 20.551], [7.292, 9.598, 22.572], [7.351, 5.412, 18.651], [1.88, 2.854, 14.033], [7.846, 9.471, 15.349], [2.037, 5.509, 22.139], [9.096, 2.988, 17.15], [7.283, 2.915, 21.063], [0.321, 2.309, 18.98], [7.384, 9.32, 17.333], [9.036, 5.509, 22.141], [3.544, 5.43, 18.247], [7.358, 7.946, 18.893], [5.541, 0.247, 22.155], [2.042, 1.505, 20.575], [8.716, 9.963, 13.671], [9.038, 9.286, 20.749], [2.041, 0.247, 22.152], [9.152, 7.845, 16.769], [2.143, 1.509, 18.489], [3.55, 9.343, 17.131], [6.288, 7.59, 16.638], [0.476, 3.907, 16.551], [2.106, 2.729, 16.934], [2.496, 10.466, 12.899], [6.874, 10.118, 12.955], [9.436, 1.316, 12.852], [7.747, 7.204, 15.218], [6.199, 3.861, 13.508], [5.816, 5.056, 12.087], [0.947, 1.355, 13.329], [2.282, 4.882, 15.742]]}, "structure_after_r2SCAN": {"cell_angstrom": [10.5, 10.5, 28.0], "elements": "Si O Si Si Si O O Si O O Si O O O O O Si O Si O O O O Si O Si Si O O O O Si O O O Si Si Si O O O Si Si Si Si O Si O O O O O O Si O O Si O O O O O O O O O Si O O Si O O Hf Hf O O O O Hf O Hf O O O O O O O Hf O O O O Hf Hf O O O Hf Hf O O Hf Hf O O O Hf O O O O O O O Hf Hf O Hf O O O O O O O O Hf O Hf O Hf Hf O O Hf O Hf O Hf O Hf Hf O Sc O O O O Sc Sc O Sc O", "tags": "0001010000011000011101010110001101000011101101101010110000110100111010112122212111221112112122221221222122112211222122111122111212112112212211111111111111", "positions_angstrom": [[4.517, 4.554, 6.408], [3.075, 4.313, 7.102], [4.161, 9.939, 6.426], [6.08, 9.1, 12.058], [8.043, 7.101, 6.491], [3.906, 0.624, 10.53], [4.951, 3.144, 5.752], [3.866, 0.668, 8.906], [1.1, 3.578, 8.768], [8.564, 9.489, 8.857], [5.426, 1.963, 6.769], [8.282, 0.894, 10.632], [7.577, 3.363, 15.055], [9.339, 2.092, 8.497], [1.422, 2.11, 6.661], [8.844, 5.83, 5.895], [1.598, 0.598, 7.242], [3.737, 9.394, 14.994], [2.435, 0.238, 11.175], [6.556, 9.374, 10.515], [9.036, 8.365, 6.553], [4.374, 3.941, 14.486], [6.899, 2.22, 7.334], [6.644, 6.258, 11.354], [2.257, 0.732, 8.72], [2.205, 7.909, 9.765], [8.104, 9.847, 10.318], [7.51, 6.721, 7.989], [4.508, 1.939, 8.123], [8.569, 0.456, 6.6], [0.35, 6.836, 11.883], [9.327, 7.382, 11.955], [5.689, 4.797, 7.515], [2.381, 5.289, 12.963], [2.621, 10.382, 6.206], [6.006, 6.187, 8.288], [9.541, 4.578, 6.61], [8.461, 1.982, 7.115], [2.684, 6.816, 10.852], [1.855, 7.66, 8.317], [9.1, 8.978, 11.389], [9.264, 9.726, 7.39], [2.784, 4.253, 14.154], [1.939, 6.675, 12.297], [1.624, 3.633, 7.216], [1.293, 1.326, 11.315], [8.726, 4.499, 14.794], [5.227, 0.574, 5.954], [5.929, 6.303, 9.892], [0.638, 4.596, 6.351], [8.642, 5.411, 16.217], [5.017, 7.252, 7.567], [9.119, 7.85, 13.516], [3.335, 9.164, 13.479], [9.304, 4.631, 8.244], [4.519, 5.859, 5.417], [5.155, 7.275, 5.94], [0.322, 10.137, 7.434], [6.453, 7.552, 12.358], [4.517, 9.107, 12.384], [6.736, 7.377, 5.556], [2.355, 7.879, 13.303], [4.384, 8.617, 5.519], [4.37, 9.854, 8.065], [8.31, 6.377, 11.204], [9.607, 3.241, 10.713], [8.694, 2.152, 11.58], [8.979, 3.137, 6.094], [2.013, 9.272, 10.589], [10.008, 3.449, 9.129], [9.598, 10.331, 17.339], [7.428, 2.826, 12.244], [3.976, 2.868, 20.91], [2.112, 6.637, 18.228], [9.219, 1.457, 20.424], [3.978, 1.495, 22.384], [2.229, 3.986, 20.607], [3.883, 0.168, 18.545], [0.477, 2.871, 20.905], [5.659, 2.515, 16.806], [5.653, 1.18, 18.316], [10.233, 4.056, 14.616], [5.724, 1.457, 20.424], [3.974, 6.755, 22.355], [7.891, 5.505, 13.839], [2.072, 7.892, 16.672], [7.465, 0.25, 18.571], [2.231, 9.242, 20.596], [5.804, 6.503, 18.142], [5.666, 10.057, 16.978], [7.476, 4.316, 22.428], [0.414, 7.816, 18.782], [3.973, 4.313, 22.43], [0.479, 8.125, 20.876], [5.724, 5.464, 21.993], [9.225, 3.982, 20.613], [0.21, 10.134, 14.583], [3.982, 9.551, 22.414], [9.229, 0.201, 22.001], [0.42, 9.208, 16.352], [5.724, 3.983, 20.618], [0.478, 4.316, 22.422], [7.479, 8.122, 20.88], [4.026, 3.895, 16.757], [0.476, 6.755, 22.348], [5.722, 6.71, 20.402], [3.986, 2.704, 18.737], [9.279, 6.502, 18.218], [5.734, 9.24, 20.598], [2.228, 6.715, 20.397], [1.883, 10.399, 17.098], [5.744, 5.062, 16.715], [7.474, 1.497, 22.385], [0.48, 9.553, 22.414], [0.478, 1.496, 22.375], [9.156, 1.494, 18.358], [3.98, 8.123, 20.877], [7.474, 6.756, 22.356], [7.322, 3.81, 17.102], [4.057, 7.894, 18.532], [0.518, 5.379, 17.844], [7.399, 2.662, 18.794], [9.22, 6.712, 20.398], [7.483, 9.552, 22.419], [7.539, 5.37, 18.503], [2.054, 2.849, 13.903], [7.986, 9.412, 15.235], [2.228, 5.464, 21.986], [9.265, 2.924, 16.993], [7.474, 2.869, 20.911], [0.502, 2.29, 18.824], [7.556, 9.284, 17.203], [9.226, 5.463, 21.988], [3.717, 5.399, 18.088], [7.545, 7.905, 18.752], [5.731, 0.201, 22.002], [2.232, 1.459, 20.422], [8.84, 9.938, 13.568], [9.229, 9.24, 20.596], [2.232, 0.201, 22.0], [9.327, 7.796, 16.627], [2.318, 1.481, 18.335], [3.714, 9.305, 17.019], [6.455, 7.544, 16.516], [0.628, 3.861, 16.421], [2.282, 2.692, 16.778], [2.564, 10.479, 12.849], [6.964, 10.112, 12.924], [9.483, 1.344, 12.83], [7.902, 7.161, 15.093], [6.285, 3.856, 13.443], [5.87, 5.08, 12.067], [1.002, 1.383, 13.281], [2.378, 4.883, 15.632]]}, "run_times": ["melt and quench of 2 cells with the learned potential PET-MAD, 64 runs (154 atoms): 1,883 to 4,346 s each on 4 vCPUs (AMD EPYC, Intel Xeon).", "r²SCAN relaxation, 128 runs (154 atoms): 101 to 874 s each on 16 vCPUs (AMD EPYC, Intel Xeon).", "HSE06 single point, 4 runs (154 atoms): 328 to 434 s each on 16 vCPUs (AMD EPYC)."]}